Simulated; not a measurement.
{"formula": "Co", "space_group": "P6_3/mmc", "property": "sound speeds, the Debye temperature, and rough estimates of the thermal conductivity", "method": {"name": "Christoffel's equation for sound, starting from the crystal as relaxed in r²SCAN+D4", "program": "dft", "in_general": "The elastic constants, from strained cells in the ground state's own method, give the speeds and the Debye temperature. Cahill's model gives the conductivity of a glass, and Slack's formula a rough one for the crystal, with no scattering calculated and the anharmonicity guessed from Poisson's ratio. In our test on 51 measured crystals, with r²SCAN's elastic constants, Slack's was typically off by a factor of 2.6, either way. The ground state's own program gives the stresses. Our own scripts fit the elastic constants to them, and apply the published formulas."}, "caution": "Some of these results are doubtful; see the notes after them.", "structure": {"cell": {"a": 2.465, "c": 4.005}, "sites": [["Co", "2c", "1/3", "2/3", 0.25]], "relaxed_in": "r²SCAN+D4", "starting_structure": "a measured one from the Crystallography Open Database"}, "values": {"longitudinal_sound_speed_of_a_polycrystal_in_km/s": null, "shear_sound_speed_of_a_polycrystal_in_km/s": null, "Debye_mean_of_the_sound_speeds_in_km/s": null, "highest_sound_speed_in_any_direction_in_km/s": null, "lowest_sound_speed_in_any_direction_in_km/s": null, "acoustic_impedance_of_a_polycrystal_in_MRayl": null, "Debye_temperature_from_the_elastic_constants_in_K": null, "least_lattice_thermal_conductivity_at_300_K_by_Cahill's_model_in_W/(m_K)": null, "lattice_thermal_conductivity_at_300_K_by_Slack's_formula_in_W/(m_K)": null}, "notes_on_the_results": {"notes": ["Sound, from the elastic constants by the DFT code's r²SCAN+D4: not settled. A strained cell lies 2.7 meV per atom lower than it would if its stress were linear in the strain, so the stresses give no reliable elastic constants. That can happen where a strain lets an open shell's orbitals or spins settle into another state, or where the crystal is near an instability."]}, "run_times": {"this_calculation": ["r²SCAN+D4 relaxation in a fixed cell for the elastic constants, 5 runs (2 atoms, 21,780 k-points, spin-polarised): from 14 s (1 step) to 11 min (11 steps) on 16 vCPUs, summing to 16 min.", "dftd4, D4 dispersion coefficients under strain (2 atoms): 1 s on 4 vCPUs (AMD EPYC).", "Together these used 4.2 vCPU-hours."]}}